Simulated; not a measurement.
{"formula": "ScZr4Se8", "space_group": "R-3m", "property": "Bader charges", "method": {"name": "r²SCAN, with Bader's analysis of the density", "program": "our DFT code", "known_error": "In our tests on over 100 crystals, our DFT code's and VASP's mean charges of an element differed by 0.01 e in the median, and by about 0.3 e at most, in perchlorates, where our DFT code's match a calculation with all the electrons."}, "notes": ["Sites are numbered by element in the order of the structure's list, and are given only where an element's atoms differ by 0.05 e or more.", "A Bader charge is not an oxidation state: in a salt it's usually smaller, and in an alloy it also counts how the atoms share the space.", "Our own script averages the atoms' charges, and gives any maximum of the density on a bond between two like atoms of a non-metal or metalloid to those atoms.", "Electrons between the atoms, as in an electride, count as an atom's unless the density has a maximum there."], "values": {"mean_charges_e": {"Sc": 1.73, "Zr": 1.89, "Se": -1.16}, "charges_of_unlike_sites_e": {"Zr1": 1.83, "Zr2": 1.91, "Se1": -1.07, "Se2": -1.19}, "mean_basin_volumes_Å3": {"Sc": 11.0, "Zr": 13.9, "Se": 31.0}}, "structure": {"cell": {"a": 7.531, "c": 19.188}, "sites": [["Sc", "3a", 0, 0, 0], ["Zr", "3b", 0, 0, 0.5], ["Zr", "9d", 0.5, 0, 0.5], ["Se", "6c", 0, 0, 0.2485], ["Se", "18h", 0.1648, 0.8352, 0.5856]], "relaxed_in": "r²SCAN", "starting_structure": "a calculated one from the Alexandria database"}, "ground_state": {"method": "r²SCAN", "program": "our DFT code", "energy_above_hull_meV_per_atom": 2, "magnetic_order": "none"}, "run_times": {"this_property": ["Our DFT code, r²SCAN single point with Bader charges (13 atoms, 7×7×7 k-mesh): 15 s on 16 vCPUs (AMD EPYC)."]}}